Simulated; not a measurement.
{"formula": "AuInSe2", "space_group": "I-42m", "property": "Pockels effect", "method": {"name": "r²SCAN perturbation theory for χ⁽²⁾, the Raman tensors and the Born charges, and r²SCAN+rVV10 finite displacements for the vibrations at Γ, in a clamped cell at 0 K and at low optical frequency", "program": "The DFT code, with our own scripts for combining those by Veithen, Gonze and Ghosez's formula", "known_error": "In our tests on ten bulk crystals with gaps over 1.5 eV in r²SCAN, a main entry was typically 16% from the measured one and 0.6 to 1.3 times it, but three or four times off against films of AlN and GaN, and other entries were rougher."}, "notes": ["r is in Voigt's notation, with x, y and z along a, b and c. Symmetry gives the entries that aren't listed, and all change sign in the inverted crystal.", "Each largest value is over all polarisations of the light and directions of the field. The field's sense, which isn't given, is the one that makes r positive, and its parts' signs follow that.", "A field E changes the refractive index n by −n³rE/2.", "The values leave out spin–orbit coupling.", "The remaining notes are on the crystal's structure and ground state.", "The gap in r²SCAN+rVV10 is typically 20 to 30% too narrow, by our tests.", "With spin–orbit coupling a gap in r²SCAN+rVV10 is usually too narrow, so it needn't be nearer the real one than the gap without."], "structure": {"cell": {"a": 5.805, "c": 13.158}, "sites": [["Au", "4e", 0, 0, 0.1083], ["In", "4d", 0, 0.5, 0.25], ["Se", "8i", 0.2061, 0.2061, 0.3745]], "relaxed_in": "r²SCAN+rVV10", "starting_structure": "a calculated one from the Open Quantum Materials Database"}, "values": {"largest_r_pm_per_V": 3.0, "largest_n3r_pm_per_V": 53.5, "largest_n3r_over_the_permittivity_along_the_field_pm_per_V": 5.1, "of_the_largest_r": {"light_polarised": "at θ = 47° from z and φ = 45° from x", "field": "at θ = 73° from z and φ = 45° from x", "electrons_part_pm_per_V": 2.31, "ions_part_pm_per_V": 0.69, "clamped_permittivity_along_the_field": 11.5, "vibrations_that_give_most": [{"frequency_cm-1": 38, "part_pm_per_V": 0.6, "kinetic_energy": "56% on Au, 32% on Se and 12% on In"}, {"frequency_cm-1": 177, "part_pm_per_V": -0.26, "kinetic_energy": "57% on Se and 40% on In"}, {"frequency_cm-1": 57, "part_pm_per_V": 0.24, "kinetic_energy": "58% on Au, 29% on In and 13% on Se"}]}, "of_the_largest_n3r_over_the_permittivity": {"light_polarised": "at θ = 57° from z and φ = 45° from x", "field": "at θ = 40° from z and φ = 45° from x", "refractive_index": 2.635, "r_pm_per_V": 2.54, "electrons_part_pm_per_V": 2.25, "ions_part_pm_per_V": 0.29, "clamped_permittivity_along_the_field": 9.1, "vibrations_that_give_most": [{"frequency_cm-1": 200, "part_pm_per_V": -0.44, "kinetic_energy": "71% on Se and 28% on In"}, {"frequency_cm-1": 38, "part_pm_per_V": 0.36, "kinetic_energy": "56% on Au, 32% on Se and 12% on In"}]}, "r_pm_per_V": {"r41": 2.89, "r63": 1.58}, "electrons_parts_pm_per_V": {"r41": 2.12, "r63": 1.88}, "ions_parts_pm_per_V": {"r41": 0.77, "r63": -0.3}, "refractive_indices_for_light_polarised": {"across c": 2.683, "along c": 2.526}}, "ground_state": {"method": "r²SCAN+rVV10", "program": "dft", "energy_above_hull_meV_per_atom": 16, "magnetic_order": "none"}, "notes_on_the_results": {"notes": ["The electrons' response keeps r²SCAN's own gap, which is about 1.9 eV on its k-mesh, though a mesh can miss the band edges. The cell is clamped, as above its acoustic resonances, so the part that a piezoelectric strain adds is left out.", "The product n³r is largest for about the same light and field as r."]}, "run_times": {"this_property": ["r²SCAN DFPT Raman tensors and χ⁽²⁾ with their ground state (8 atoms, 4×4×4 k-mesh, 8×8×8 k-mesh for the density and further k-points of its own for the field's response): 2.3 min on 16 vCPUs (AMD EPYC).", "r²SCAN+rVV10 finite-difference Γ-point phonons with their ground state (8 atoms, 75 k-points): 36 s on 16 vCPUs (AMD EPYC).", "r²SCAN DFPT permittivity and Born charges with their ground state (8 atoms, 75 k-points, further k-points of its own for the field's response): 35 s on 16 vCPUs (AMD EPYC).", "Together these used 55 vCPU-minutes."]}}